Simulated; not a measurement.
{"material": "Ag(111) on GeO₂(110) (rutile structure)", "family": "metal films on oxides and halides", "design": {"metal": "Ag(111)", "substrate": "r-GeO2(110)"}, "interface": "Ag(111) on GeO₂(110) (rutile structure)", "metal_structure": "fcc", "model": "A clean film on a clean face, at 0 K. It is strained to a common cell with at least six of its atoms to a layer, and never to a smaller one or a multiple of that, even where the two lattices match, so it usually meets the face at many different sites. The work of adhesion is the work to part them, or twice the metal's surface energy if that is less. The contact angle follows from it by the Young–Dupré equation.", "method": "r²SCAN+rVV10 with PAW at 450 eV, in the DFT code. The learned potential PET-MAD searched for the face's reconstruction and the film's placing, and DFT relaxed the lowest that it found, with the ceramic's lower half held and the film's outer layers rigid. There is no dipole correction. The ceramic's surface energy is the mean for slabs of six and of seven layers, which give 1.44 and 1.45 J/m², by r²SCAN+rVV10, with its own PAW datasets and a smooth cutoff centred on 540 eV. Those two had every atom free, 0.05 eV of smearing and a dipole correction. Each material's crystal, the ceramic's surface energy, the metal's and an insulator's band edges were calculated once beforehand, and aren't among this design's timed runs. The crystals and edges are from the DFT code, and a surface energy whose method isn't given above is from the DFT code.", "check_against_measurements": {"summary": "The work of adhesion was compared with published wetting, mostly read at second hand (Harding 1970, Ogino 1973, Li 1992, Gladkikh 2015, and others). Nearly all is of liquid drops, whose works were divided by 0.78, the median ratio of the liquids' measured tensions to the calculated surface energies. On 46 pairs, changes were 0.73 J/m² off, against 0.84 for predicting none, but changes of substrate alone were no better than predicting none, and Fe, Co and Ni on silica came out about 1 J/m² too low. So the least change is supported only for a change of metal. A single contact angle, fitted to all pairs, does better, at 0.60. Pairs that reacted in the laboratory were left out, though some are allowed here, such as Ti on MgO. The angle was not scored, and the height and the barrier are unchecked. Three pairs that were found later, on Y₂O₃ and BaTiO₃, were missed by 0.4 to 0.6 J/m², and leave those figures nearly as they are. Only 16 of the listed crystals were compared, so the rest are unchecked, as are films of Sb, Bi and compounds.", "properties": {"work of adhesion": {"bar": "missed, with an error in a change of 0.73 J/m² where at most 0.45 was allowed, and 73% of signs right where 80% were needed", "least_change_taken_as_resolved": "0.8 J/m²"}}, "failed": {"a work of adhesion's change between two substrates": "an error in a change of 0.68 J/m², against a bar of 0.45 and 0.60 for predicting no change"}}, "warnings": ["A barrier below about 1 eV may be no barrier at all, since r²SCAN's Fermi level stops near its own conduction edge, which lies up to 0.8 eV below HSE06's."], "caution": "Some of these results are doubtful; see the notes after them.", "work_of_adhesion_J_per_m2": 1.03, "work_to_part_J_per_m2": 1.03, "work_to_part_before_sides_relax_J_per_m2": 1.66, "work_to_part_by_PET_MAD_J_per_m2": 0.47, "given_back_as_sides_relax_J_per_m2": {"film": 0.02, "ceramic": 0.61}, "contact_angle_degrees": 99, "metal_surface_energy_J_per_m2": 1.24, "ceramic_surface_energy_mean_of_both_faces_J_per_m2": 1.44, "first_layer_above_highest_ceramic_atom_angstrom": 2.04, "first_layer_to_nearest_ceramic_atom": {"Ag–O": {"least_angstrom": 2.27, "mean_angstrom": 2.77, "film_atoms": 15, "film_atoms_near_the_least": 8, "near_means_within_angstrom": 0.35}, "Ag–Ge": {"least_angstrom": 2.54, "mean_angstrom": 3.48, "film_atoms": 15, "film_atoms_near_the_least": 1, "near_means_within_angstrom": 0.35}}, "in_the_top_angstrom_of_a_cell_of_the_bare_face": "1 O", "area_angstrom2": 107.0, "film_principal_strains": [0.0417, -0.0474], "angle_as_laid_between_film_shortest_in_plane_bond_and_face_shortest_repeat_degrees": 17.2, "k_mesh": [3, 2, 1], "electron_barrier_with_HSE06_edges_eV": 0.28, "ceramic_HSE06_gap_on_its_mesh_eV": 3.82, "barrier_range_over_the_middle_atoms_eV": 2.93, "barrier_definition": "The bulk's HSE06 conduction edge, lined up on the electrostatic potential at the slab's middle atoms, less the slab's r²SCAN+rVV10 Fermi level. The range is the span of those atoms' line-ups. That span is between single sites of a thin, relaxed slab, and isn't the mean's error. In 173 test designs the innermost atoms alone moved the mean by at most about 0.25 eV.", "bulk_HSE06_and_r2SCAN_edges_seconds_on_16_CPUs": 10, "structure_relaxed_by_PET_MAD": {"cell_angstrom": [[-6.219, 5.737, 0.0], [-6.219, -11.474, 0.0], [0.0, 0.0, 29.078]], "elements": ["O", "O", "O", "O", "O", "O", "Ge", "Ge", "Ge", "Ge", "Ge", "Ge", "O", "O", "O", "O", "O", "O", "O", "O", "O", "O", "O", "O", "Ge", "Ge", "Ge", "Ge", "Ge", "Ge", "O", "O", "O", "O", "O", "O", "O", "O", "O", "O", "O", "O", "Ge", "Ge", "Ge", "Ge", "Ge", "Ge", "O", "O", "O", "O", "O", "O", "O", "O", "O", "O", "O", "O", "Ge", "Ge", "Ge", "Ge", "Ge", "Ge", "O", "O", "O", "O", "O", "O", "O", "O", "O", "O", "O", "O", "Ge", "Ge", "Ge", "Ge", "Ge", "Ge", "O", "O", "O", "O", "O", "O", "O", "O", "O", "O", "O", "O", "Ge", "Ge", "Ge", "Ge", "Ge", "Ge", "O", "O", "O", "O", "O", "O", "Ag", "Ag", "Ag", "Ag", "Ag", "Ag", "Ag", "Ag", "Ag", "Ag", "Ag", "Ag", "Ag", "Ag", "Ag", "Ag", "Ag", "Ag", "Ag", "Ag", "Ag", "Ag", "Ag", "Ag", "Ag", "Ag", "Ag", "Ag", "Ag", "Ag", "Ag", "Ag", "Ag", "Ag", "Ag", "Ag", "Ag", "Ag", "Ag", "Ag", "Ag", "Ag", "Ag", "Ag", "Ag", "Ag", "Ag", "Ag", "Ag", "Ag", "Ag", "Ag", "Ag", "Ag", "Ag", "Ag", "Ag", "Ag", "Ag", "Ag"], "positions_angstrom": [[-3.109, 2.868, 5.5], [-9.328, -5.738, 5.5], [-9.328, -2.87, 5.5], [-3.109, -0.001, 5.5], [-9.328, -0.001, 5.5], [-3.109, -2.87, 5.5], [-9.328, -7.172, 6.576], [-9.328, -4.304, 6.576], [-9.328, -1.435, 6.576], [-3.109, 1.434, 6.576], [-3.109, -4.304, 6.576], [-3.109, -1.435, 6.576], [-5.066, 4.302, 6.584], [-11.286, -4.303, 6.584], [-5.066, -7.172, 6.584], [-5.066, 1.434, 6.584], [-5.066, -4.303, 6.584], [-5.066, -1.435, 6.584], [-7.372, -7.172, 6.583], [-7.372, -4.303, 6.583], [-7.372, -1.435, 6.583], [-7.372, -10.041, 6.583], [-7.372, 1.434, 6.583], [-1.152, -1.435, 6.583], [-6.219, -8.606, 6.834], [-6.219, -5.738, 6.834], [-6.219, -2.869, 6.834], [-6.219, 5.737, 6.834], [-6.219, -0.0, 6.834], [-6.219, 2.868, 6.834], [-3.11, 2.868, 7.942], [-9.329, -5.738, 7.942], [-9.329, -2.869, 7.942], [-3.11, -0.0, 7.942], [-9.329, -0.0, 7.942], [-3.11, -2.869, 7.942], [-6.219, -8.606, 8.642], [-6.219, -5.737, 8.642], [-6.219, -2.869, 8.642], [-6.219, 5.737, 8.642], [-6.219, -0.0, 8.642], [-6.219, 2.868, 8.642], [-6.219, -7.172, 9.844], [-6.219, -4.303, 9.844], [-6.219, -1.434, 9.844], [-6.219, -10.04, 9.844], [-6.219, 1.434, 9.844], [-6.219, 4.303, 9.844], [-8.12, -7.172, 9.844], [-8.12, -4.303, 9.844], [-8.12, -1.434, 9.844], [-1.901, 1.434, 9.844], [-8.12, 1.434, 9.844], [-1.901, -1.434, 9.844], [-10.537, -7.172, 9.844], [-10.537, -4.303, 9.844], [-4.318, -7.172, 9.844], [-4.318, 1.434, 9.844], [-4.318, -4.303, 9.844], [-4.318, -1.434, 9.844], [-3.11, 2.869, 9.844], [-9.329, -5.737, 9.844], [-9.329, -2.869, 9.844], [-3.11, 0.0, 9.844], [-3.11, -5.737, 9.844], [-3.11, -2.869, 9.844], [-6.223, -8.603, 11.072], [-6.223, -5.736, 11.071], [-6.218, -2.868, 11.072], [-6.221, 5.74, 11.076], [-6.215, -0.001, 11.071], [-6.216, 2.866, 11.074], [-3.109, 2.869, 11.803], [-9.325, -5.735, 11.791], [-9.328, -2.865, 11.794], [-3.116, 0.003, 11.798], [-9.331, 0.001, 11.798], [-3.116, -2.869, 11.79], [-9.329, -7.167, 13.083], [-9.329, -4.295, 13.075], [-9.329, -1.429, 13.084], [-3.111, 1.437, 13.094], [-3.112, -4.305, 13.081], [-3.111, -1.436, 13.076], [-5.054, 4.304, 13.138], [-11.272, -4.293, 13.136], [-5.054, -7.164, 13.134], [-5.057, 1.434, 13.16], [-5.057, -4.304, 13.145], [-5.057, -1.436, 13.155], [-7.381, -7.168, 13.162], [-7.382, -4.296, 13.149], [-7.384, -1.433, 13.139], [-7.384, -10.034, 13.152], [-7.386, 1.429, 13.139], [-1.168, -1.436, 13.134], [-6.218, -8.603, 12.876], [-6.223, -5.734, 12.874], [-6.219, -2.868, 12.874], [-6.219, 5.739, 12.887], [-6.22, -0.001, 12.874], [-6.223, 2.868, 12.881], [-3.11, 2.877, 14.25], [-9.328, -5.722, 14.223], [-9.332, -2.858, 14.236], [-3.11, -0.008, 14.236], [-9.325, 0.0, 14.247], [-3.108, -2.876, 14.222], [-3.486, -3.382, 16.501], [-5.625, -1.564, 16.496], [-6.346, -4.225, 16.516], [-7.111, -6.872, 16.506], [-7.953, -9.514, 16.473], [-2.621, -0.692, 16.5], [-7.648, 0.364, 16.439], [-8.454, -2.376, 16.461], [-9.286, -5.084, 16.502], [-10.163, -7.754, 16.468], [-4.821, 1.079, 16.471], [-4.289, -6.119, 16.445], [-5.13, -8.836, 16.446], [-12.182, -5.768, 16.491], [-6.8, 3.05, 16.485], [-2.19, -2.408, 18.846], [-4.271, -0.525, 18.844], [-5.09, -3.186, 18.865], [-5.895, -5.871, 18.865], [-6.726, -8.555, 18.863], [-7.566, -11.223, 18.861], [-6.359, 1.382, 18.851], [-7.207, -1.299, 18.839], [-8.01, -3.99, 18.842], [-8.821, -6.678, 18.835], [-9.65, -9.347, 18.818], [-3.024, -5.083, 18.819], [-10.054, -2.039, 18.817], [-10.868, -4.726, 18.847], [-11.705, -7.411, 18.854], [-0.903, -1.406, 21.225], [-2.976, 0.507, 21.225], [-3.805, -2.17, 21.225], [-4.634, -4.848, 21.225], [-5.464, -7.525, 21.225], [-6.293, -10.203, 21.225], [-5.049, 2.419, 21.225], [-5.878, -0.258, 21.225], [-6.708, -2.935, 21.225], [-7.537, -5.613, 21.225], [-8.366, -8.29, 21.225], [-7.951, 1.654, 21.225], [-8.781, -1.023, 21.225], [-9.61, -3.7, 21.225], [-10.439, -6.378, 21.225], [-3.391, -3.7, 23.578], [-5.464, -1.788, 23.578], [-6.293, -4.465, 23.578], [-7.122, -7.143, 23.578], [-7.951, -9.82, 23.578], [-2.561, -1.023, 23.578], [-7.537, 0.124, 23.578], [-8.366, -2.553, 23.578], [-9.195, -5.23, 23.578], [-10.024, -7.908, 23.578], [-4.634, 0.889, 23.578], [-4.22, -6.378, 23.578], [-5.049, -9.055, 23.578], [-12.097, -5.995, 23.578], [-6.708, 2.802, 23.578]]}, "structure_relaxed_by_DFT": {"cell_angstrom": [[-6.219, 5.737, 0.0], [-6.219, -11.474, 0.0], [0.0, 0.0, 29.078]], "elements": ["O", "O", "O", "O", "O", "O", "Ge", "Ge", "Ge", "Ge", "Ge", "Ge", "O", "O", "O", "O", "O", "O", "O", "O", "O", "O", "O", "O", "Ge", "Ge", "Ge", "Ge", "Ge", "Ge", "O", "O", "O", "O", "O", "O", "O", "O", "O", "O", "O", "O", "Ge", "Ge", "Ge", "Ge", "Ge", "Ge", "O", "O", "O", "O", "O", "O", "O", "O", "O", "O", "O", "O", "Ge", "Ge", "Ge", "Ge", "Ge", "Ge", "O", "O", "O", "O", "O", "O", "O", "O", "O", "O", "O", "O", "Ge", "Ge", "Ge", "Ge", "Ge", "Ge", "O", "O", "O", "O", "O", "O", "O", "O", "O", "O", "O", "O", "Ge", "Ge", "Ge", "Ge", "Ge", "Ge", "O", "O", "O", "O", "O", "O", "Ag", "Ag", "Ag", "Ag", "Ag", "Ag", "Ag", "Ag", "Ag", "Ag", "Ag", "Ag", "Ag", "Ag", "Ag", "Ag", "Ag", "Ag", "Ag", "Ag", "Ag", "Ag", "Ag", "Ag", "Ag", "Ag", "Ag", "Ag", "Ag", "Ag", "Ag", "Ag", "Ag", "Ag", "Ag", "Ag", "Ag", "Ag", "Ag", "Ag", "Ag", "Ag", "Ag", "Ag", "Ag", "Ag", "Ag", "Ag", "Ag", "Ag", "Ag", "Ag", "Ag", "Ag", "Ag", "Ag", "Ag", "Ag", "Ag", "Ag"], "positions_angstrom": [[-3.109, 2.868, 5.5], [-9.328, -5.738, 5.5], [-9.328, -2.87, 5.5], [-3.109, -0.001, 5.5], [-9.328, -0.001, 5.5], [-3.109, -2.87, 5.5], [-9.328, -7.172, 6.576], [-9.328, -4.304, 6.576], [-9.328, -1.435, 6.576], [-3.109, 1.434, 6.576], [-3.109, -4.304, 6.576], [-3.109, -1.435, 6.576], [-5.066, 4.302, 6.584], [-11.286, -4.303, 6.584], [-5.066, -7.172, 6.584], [-5.066, 1.434, 6.584], [-5.066, -4.303, 6.584], [-5.066, -1.435, 6.584], [-7.372, -7.172, 6.583], [-7.372, -4.303, 6.583], [-7.372, -1.435, 6.583], [-7.372, -10.041, 6.583], [-7.372, 1.434, 6.583], [-1.152, -1.435, 6.583], [-6.219, -8.606, 6.834], [-6.219, -5.738, 6.834], [-6.219, -2.869, 6.834], [-6.219, 5.737, 6.834], [-6.219, -0.0, 6.834], [-6.219, 2.868, 6.834], [-3.11, 2.868, 7.942], [-9.329, -5.738, 7.942], [-9.329, -2.869, 7.942], [-3.11, -0.0, 7.942], [-9.329, -0.0, 7.942], [-3.11, -2.869, 7.942], [-6.219, -8.606, 8.642], [-6.219, -5.737, 8.642], [-6.219, -2.869, 8.642], [-6.219, 5.737, 8.642], [-6.219, -0.0, 8.642], [-6.219, 2.868, 8.642], [-6.219, -7.172, 9.844], [-6.219, -4.303, 9.844], [-6.219, -1.434, 9.844], [-6.219, -10.04, 9.844], [-6.219, 1.434, 9.844], [-6.219, 4.303, 9.844], [-8.12, -7.172, 9.844], [-8.12, -4.303, 9.844], [-8.12, -1.434, 9.844], [-1.901, 1.434, 9.844], [-8.12, 1.434, 9.844], [-1.901, -1.434, 9.844], [-10.537, -7.172, 9.844], [-10.537, -4.303, 9.844], [-4.318, -7.172, 9.844], [-4.318, 1.434, 9.844], [-4.318, -4.303, 9.844], [-4.318, -1.434, 9.844], [-3.11, 2.869, 9.844], [-9.329, -5.737, 9.844], [-9.329, -2.869, 9.844], [-3.11, 0.0, 9.844], [-3.11, -5.737, 9.844], [-3.11, -2.869, 9.844], [-6.22, -8.583, 11.035], [-6.22, -5.739, 11.05], [-6.218, -2.869, 11.07], [-6.22, 5.737, 10.999], [-6.218, 0.002, 11.05], [-6.22, 2.846, 11.034], [-3.107, 2.868, 11.774], [-9.303, -5.74, 11.763], [-9.319, -2.859, 11.756], [-3.132, 0.003, 11.768], [-9.328, 0.0, 11.763], [-3.117, -2.877, 11.756], [-9.368, -7.176, 13.041], [-9.37, -4.299, 13.024], [-9.328, -1.432, 13.039], [-3.068, 1.439, 13.047], [-3.109, -4.305, 13.038], [-3.066, -1.436, 13.029], [-5.038, 4.27, 13.11], [-11.257, -4.258, 13.112], [-5.052, -7.178, 13.084], [-5.044, 1.45, 13.117], [-5.046, -4.332, 13.077], [-5.035, -1.419, 13.099], [-7.393, -7.186, 13.117], [-7.402, -4.318, 13.096], [-7.391, -1.407, 13.076], [-7.397, -10.006, 13.124], [-7.385, 1.442, 13.084], [-1.177, -1.477, 13.12], [-6.225, -8.646, 12.83], [-6.236, -5.754, 12.872], [-6.218, -2.869, 12.924], [-6.211, 5.736, 13.766], [-6.201, 0.016, 12.874], [-6.213, 2.91, 12.828], [-3.107, 2.871, 14.236], [-9.354, -5.729, 14.185], [-9.307, -2.853, 14.19], [-3.087, -0.008, 14.196], [-9.324, -0.0, 14.212], [-3.136, -2.886, 14.187], [-3.693, -3.403, 16.337], [-5.8, -1.574, 16.205], [-6.509, -4.229, 16.206], [-7.262, -6.88, 16.24], [-8.143, -9.499, 16.275], [-2.851, -0.693, 16.368], [-7.817, 0.359, 16.21], [-8.597, -2.375, 16.314], [-9.434, -5.092, 16.359], [-10.37, -7.767, 16.274], [-5.041, 1.078, 16.234], [-4.482, -6.141, 16.227], [-5.272, -8.838, 16.262], [-12.362, -5.763, 16.304], [-7.021, 3.05, 16.276], [-2.388, -2.421, 18.621], [-4.494, -0.547, 18.604], [-5.295, -3.212, 18.607], [-6.083, -5.892, 18.592], [-6.905, -8.578, 18.602], [-7.746, -11.236, 18.623], [-6.561, 1.372, 18.594], [-7.376, -1.309, 18.594], [-8.171, -4.013, 18.611], [-8.993, -6.714, 18.595], [-9.844, -9.378, 18.579], [-3.207, -5.114, 18.583], [-10.23, -2.065, 18.6], [-11.055, -4.755, 18.616], [-11.902, -7.43, 18.603], [-1.09, -1.43, 20.941], [-3.163, 0.483, 20.941], [-3.992, -2.195, 20.941], [-4.822, -4.872, 20.941], [-5.651, -7.55, 20.941], [-6.48, -10.227, 20.941], [-5.236, 2.395, 20.941], [-6.065, -0.282, 20.941], [-6.895, -2.96, 20.941], [-7.724, -5.637, 20.941], [-8.553, -8.314, 20.941], [-8.139, 1.63, 20.941], [-8.968, -1.047, 20.941], [-9.797, -3.725, 20.941], [-10.626, -6.402, 20.941], [-3.578, -3.725, 23.294], [-5.651, -1.812, 23.294], [-6.48, -4.49, 23.294], [-7.309, -7.167, 23.294], [-8.138, -9.844, 23.294], [-2.748, -1.047, 23.294], [-7.724, 0.1, 23.294], [-8.553, -2.577, 23.294], [-9.382, -5.255, 23.294], [-10.212, -7.932, 23.294], [-4.822, 0.865, 23.294], [-4.407, -6.402, 23.294], [-5.236, -9.08, 23.294], [-12.284, -6.02, 23.294], [-6.895, 2.778, 23.294]]}, "notes_on_the_results": {"warnings": ["The film lies on a thinner slab than the surface energy is for, and wasn't tried on a thicker one."]}, "run_times": ["search of a film's placings with PET-MAD (168 atoms): 77 s on 16 vCPUs (AMD EPYC).", "r²SCAN+rVV10 relaxation of a slab, 5 runs (60 to 168 atoms): 77 to 4,274 s each on 16 vCPUs (AMD EPYC, Intel Xeon).", "r²SCAN+rVV10 levels of a slab (168 atoms): 117 s on 16 vCPUs (AMD EPYC)."]}